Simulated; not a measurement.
{"formula": "ZrCoSb", "space_group": "F-43m", "property": "the elastic constants, and the bulk, shear and Young's moduli", "method": {"name": "small strains, starting from the crystal as relaxed in PBE", "program": "our DFT code", "run_in": "PBE", "as_run": ["Our DFT code strained the relaxed crystal, in PBE."], "in_general": "The cell is strained slightly along each independent direction, its atoms are relaxed, and the elastic constants are read from the stresses, in the ground state's own method and magnetic order. The moduli are Hill's means for a dense polycrystal at 0 K. They say how a perfect crystal gives at first, and nothing of when it yields or breaks. Our DFT code, VASP or ABINIT gives the forces and stresses, and our own scripts fit the constants to them. Outside our DFT code they also relax the atoms, and they correct VASP's stress for its cutoff."}, "notes": ["Our DFT code strained the relaxed crystal, in PBE."], "structure": {"cell": {"a": 6.097}, "sites": [["Zr", "4a", 0, 0, 0], ["Co", "4c", 0.25, 0.25, 0.25], ["Sb", "4b", 0.5, 0.5, 0.5]], "relaxed_in": "PBE", "starting_structure": "a calculated one from the Open Quantum Materials Database"}, "values": {"bulk_modulus_in_GPa": 136, "shear_modulus_in_GPa": 78, "Young's_modulus_in_GPa": 197}, "notes_on_the_results": {"notes": ["Elastic constants in GPa (atoms relaxed under strains of about 1%): C₁₁ = 267, C₁₂ = 70.5, C₄₄ = 67.5.", "A polycrystal, by Hill's mean: bulk modulus 136 GPa, shear modulus 78.5 GPa, Young's modulus 197 GPa, Poisson's ratio 0.26."]}, "run_times": {"this_calculation": ["Our DFT code, PBE relaxation in a fixed cell for the elastic constants, 2 runs (3 atoms, 7×7×7 k-mesh, 3 steps): 8 s each on 4 vCPUs (Intel Xeon)."]}}